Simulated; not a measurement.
{"formula": "Zn2Cr5(PO4)6", "space_group": "P-1", "property": "electric field gradients and quadrupole couplings", "method": {"name": "r²SCAN+U (U = 1 eV on Cr)", "program": "dft", "known_error": "In our tests on 74 crystals, none a known magnet or with a U, 83 quadrupole couplings lay typically 10% from the measured ones, but small ones can be far off, and in four salts with nearly degenerate d orbitals Fe's Mössbauer splittings were mostly 1.6 to 3 times too large."}, "notes": ["The gradients are for atoms at rest. Vzz is the tensor's principal value of largest size. A coupling is the size of eQVzz/h, for the isotope's tabulated quadrupole moment Q (Stone, IAEA, INDC(NDS)-0833, 2021). A site's number counts its element's sites in the structure's order.", "The gradients are those of the magnetic state, whose order, uneven filling of the orbitals or slight distortion can give a site a gradient or an asymmetry that the structure's symmetry forbids. Where it makes a site's atoms differ, the largest is given. An NQR line leaves out the hyperfine field of that order, which would split it.", "The remaining notes are on the crystal's structure and ground state.", "In our tests on oxides, the gap in r²SCAN with a U missed measured ones by 0.5 eV on average, and was about as often too wide as too narrow.", "r²SCAN+U can choose the wrong magnetic order, or give one to a crystal that really has none."], "caution": "Some of these results are doubtful; see the notes after them.", "values": {"sites": {"Zn": {"Vzz_1e21_V_per_m2": 7.73, "asymmetry": 0.6, "Vzz_axis": "at 89° to its shortest bond (to O)", "isotope": "67Zn", "quadrupole_coupling_size_MHz": 22.8, "highest_NQR_line_MHz": 6.45}, "Cr1": {"Vzz_1e21_V_per_m2": -5.83, "asymmetry": 0.63, "isotope": "53Cr", "quadrupole_coupling_size_MHz": 21.1, "highest_NQR_line_MHz": 11.2}, "Cr2": {"Vzz_1e21_V_per_m2": -2.85, "asymmetry": 0.24, "isotope": "53Cr", "quadrupole_coupling_size_MHz": 10.3, "highest_NQR_line_MHz": 5.21}, "Cr3": {"Vzz_1e21_V_per_m2": -2.96, "asymmetry": 0.31, "isotope": "53Cr", "quadrupole_coupling_size_MHz": 10.7, "highest_NQR_line_MHz": 5.45}, "P1": {"Vzz_1e21_V_per_m2": -2.92, "asymmetry": 0.34}, "P2": {"Vzz_1e21_V_per_m2": -1.93, "asymmetry": 0.32}, "P3": {"Vzz_1e21_V_per_m2": 1.53, "asymmetry": 0.39}, "O1": {"Vzz_1e21_V_per_m2": 9.92, "asymmetry": 0.6, "isotope": "17O", "quadrupole_coupling_size_MHz": 6.14, "highest_NQR_line_MHz": 1.74}, "O2": {"Vzz_1e21_V_per_m2": 10.0, "asymmetry": 0.88, "isotope": "17O", "quadrupole_coupling_size_MHz": 6.19, "highest_NQR_line_MHz": 1.67}, "O3": {"Vzz_1e21_V_per_m2": 9.62, "asymmetry": 0.11, "isotope": "17O", "quadrupole_coupling_size_MHz": 5.96, "highest_NQR_line_MHz": 1.78}, "O4": {"Vzz_1e21_V_per_m2": 9.57, "asymmetry": 0.8, "isotope": "17O", "quadrupole_coupling_size_MHz": 5.92, "highest_NQR_line_MHz": 1.62}, "O5": {"Vzz_1e21_V_per_m2": 10.7, "asymmetry": 0.1, "isotope": "17O", "quadrupole_coupling_size_MHz": 6.62, "highest_NQR_line_MHz": 1.98}, "O6": {"Vzz_1e21_V_per_m2": 9.71, "asymmetry": 0.77, "isotope": "17O", "quadrupole_coupling_size_MHz": 6.01, "highest_NQR_line_MHz": 1.65}, "O7": {"Vzz_1e21_V_per_m2": 10.9, "asymmetry": 0.08, "isotope": "17O", "quadrupole_coupling_size_MHz": 6.77, "highest_NQR_line_MHz": 2.03}, "O8": {"Vzz_1e21_V_per_m2": 9.27, "asymmetry": 0.84, "isotope": "17O", "quadrupole_coupling_size_MHz": 5.74, "highest_NQR_line_MHz": 1.56}, "O9": {"Vzz_1e21_V_per_m2": 10.5, "asymmetry": 0.82, "isotope": "17O", "quadrupole_coupling_size_MHz": 6.5, "highest_NQR_line_MHz": 1.77}, "O10": {"Vzz_1e21_V_per_m2": 9.47, "asymmetry": 0.97, "isotope": "17O", "quadrupole_coupling_size_MHz": 5.86, "highest_NQR_line_MHz": 1.56}, "O11": {"Vzz_1e21_V_per_m2": 11.5, "asymmetry": 0.15, "isotope": "17O", "quadrupole_coupling_size_MHz": 7.13, "highest_NQR_line_MHz": 2.13}, "O12": {"Vzz_1e21_V_per_m2": 9.9, "asymmetry": 0.88, "isotope": "17O", "quadrupole_coupling_size_MHz": 6.13, "highest_NQR_line_MHz": 1.65}}}, "structure": {"cell": {"a": 6.3, "b": 7.856, "c": 9.326, "alpha": 105.62, "beta": 107.24, "gamma": 101.9}, "sites": [["Zn", "2i", 0.2944, 0.8082, 0.3012], ["Cr", "1a", 0, 0, 0], ["Cr", "2i", 0.0433, 0.7119, 0.522], ["Cr", "2i", 0.3793, 0.4555, 0.1066], ["P", "2i", 0.0986, 0.5993, 0.8348], ["P", "2i", 0.2216, 0.1486, 0.762], ["P", "2i", 0.4007, 0.2356, 0.3702], ["O", "2i", 0.0157, 0.1926, 0.6552], ["O", "2i", 0.0769, 0.5513, 0.6568], ["O", "2i", 0.1273, 0.7977, 0.9172], ["O", "2i", 0.1184, 0.5294, 0.1579], ["O", "2i", 0.2029, 0.9473, 0.6959], ["O", "2i", 0.2161, 0.1987, 0.9346], ["O", "2i", 0.2542, 0.2946, 0.4655], ["O", "2i", 0.2889, 0.0319, 0.2554], ["O", "2i", 0.316, 0.5453, 0.92], ["O", "2i", 0.3581, 0.7419, 0.502], ["O", "2i", 0.4424, 0.3567, 0.2729], ["O", "2i", 0.4547, 0.2711, 0.7684]], "relaxed_in": "r²SCAN+U (U = 1 eV on Cr)", "starting_structure": "a calculated one from the Materials Project"}, "ground_state": {"method": "r²SCAN+U", "program": "dft", "energy_above_hull_meV_per_atom": 0, "magnetic_order": "antiferromagnetic"}, "notes_on_the_results": {"notes": ["Where the asymmetry is near 1, Vzz's sign and axis say little.", "The remaining notes are on the crystal's structure and ground state.", "The electrons with a U may settle in several states, and this is the lowest that a search found in this cell."]}, "run_times": {"this_property": ["r²SCAN+U single point with electric field gradients (74 atoms, 48 k-points, spin-polarised): 2.5 min on 16 vCPUs (AMD EPYC)."]}}